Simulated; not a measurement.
{"formula": "CoRh2", "space_group": "Cm", "property": "plasma frequency and Fermi velocity", "method": {"name": "r²SCAN", "program": "The DFT code and BoltzTraP2 26.3.1", "known_error": "In our tests on 28 metals, its plasma frequencies missed the measured ones by 13% in the median and were mostly too high, most of all in the magnets Fe and FeSn, at 1.7 and 2.6 times the measured."}, "notes": ["BoltzTraP2 interpolated the bands from 6282 irreducible k-points. The sums over the Fermi surface are at 300 K, without spin–orbit coupling. The plasma frequency is Drude's, unscreened. All electrons are taken to have one mean free path λ, which isn't calculated. Correlations that make electrons heavier are left out.", "These are the figures of the magnetic order that is given, and can change much with that order.", "The remaining notes are on the crystal's structure and ground state.", "r²SCAN puts the magnetic metals Cr, Fe and Co too low in energy beside many of their compounds, so one that has been made can seem unstable, most of all where that element is among its competing phases.", "r²SCAN can give a metal moments that are too large, or that the real one lacks, and can choose the wrong order."], "caution": "The crystal's structure or ground state is in some doubt; see the notes after the results.", "values": {"plasma_frequency_eV": 5.13, "rms_fermi_velocity_1e5_m_per_s": 3.53, "resistivity_times_mean_free_path_1e-16_ohm_m2": 7.45, "lowest_plasma_frequency_eV": 4.59, "highest_plasma_frequency_eV": 6.04, "resistivity_times_mean_free_path_along_best_axis_1e-16_ohm_m2": 5.74, "resistivity_times_mean_free_path_along_worst_axis_1e-16_ohm_m2": 9.84, "spin_polarisation_of_current_percent": -1}, "structure": {"cell": {"a": 9.619, "b": 2.666, "c": 6.294, "beta": 104.22}, "sites": [["Co", "2a", 0, 0, 0], ["Co", "2a", 0.3351, 0, 0.678], ["Rh", "2a", 0.053, 0, 0.6241], ["Rh", "2a", 0.3935, 0, 0.2823], ["Rh", "2a", 0.6698, 0, 0.3403], ["Rh", "2a", 0.7261, 0, 0.9471]], "relaxed_in": "r²SCAN", "starting_structure": "a calculated one from the Alexandria database"}, "ground_state": {"method": "r²SCAN", "program": "dft", "energy_above_hull_meV_per_atom": 40, "magnetic_order": "ferromagnetic"}, "notes_on_the_results": {"notes": ["The plasma frequency is 6.04 eV along b, 4.61 at 26° from the normal to the ab plane and 4.59 at 2° from [10−1], with a root mean square of 5.13.", "The resistivity times λ is 5.74 × 10⁻¹⁶ Ω m² along b, 7.88 at 8° from [10−1] and 9.84 at 21° from the normal to the ab plane, with a harmonic mean of 7.45.", "The mean plasma frequency is 3.61 eV for the majority spin and 3.64 eV for the minority spin, which add in squares. In these sums the two spins have 0.48 and 0.57 states per eV and atom, with root-mean-square velocities of 3.67 and 3.40 × 10⁵ m/s. With one relaxation time, the current's spin polarisation is 1%, in favour of the minority spin.", "The remaining notes are on the crystal's structure and ground state.", "The ground state leaves out spin–orbit coupling, which is strong on Rh, and can change or remove the moments, and with them the order and any gap."]}, "run_times": {"this_property": ["r²SCAN single point with band energies, 21 runs (6 atoms, 1,152 k-points, spin-polarised): from 34 s (bands at 380 k-points) to 2.4 min (bands at 482 k-points) on 16 vCPUs, summing to 20 min.", "BoltzTraP2, band interpolation and Boltzmann transport, 3 runs (6 atoms, 17 bands): from 10 s (262 irreducible k-points) to 43 s (1,926 irreducible k-points) on 4 vCPUs (AMD EPYC), summing to 67 s.", "BoltzTraP2, band interpolation and Boltzmann transport (6 atoms, 17 bands, 6,282 irreducible k-points): 1.7 min on 32 vCPUs (AMD EPYC).", "Together these used 6.3 vCPU-hours."]}}